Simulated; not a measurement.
{"formula": "ZrCoZn2", "space_group": "Cmcm", "property": "orbital make-up of the electronic states", "method": {"name": "r²SCAN, with Löwdin's projections of the states", "program": "our DFT code", "known_error": "In our tests on 61 crystals, our DFT code and VASP agreed within 0.05 eV on a centre and 1 point on a share nine times in ten, but another choice of orbitals often changes a share by 10 to 60% of itself, and typically moves a centre by 0.1 eV, or by 0.3 for an early metal's d and 0.7 for a metal's p."}, "notes": ["Our DFT code projects the states on free atoms' orbitals, made orthogonal by Löwdin's method, and our own script averages over energy, so counts and shares are approximate.", "A shell's centre is the mean energy of the middle 80% of its filled states, over all its element's atoms, and its marks are the means around their 10% and 90% points. Its count includes its share of the bonds, so a formally empty shell has one too.", "In our tests against measurement (in arXiv:1505.05245 and arXiv:2007.11150), r²SCAN put the d states of Zn and Cd 1.6 to 3.2 eV too high.", "Energies are from the Fermi level, and states are counted down to −12 eV, or −17 for Zr 4d and Zn 3d. A shell may have gaps between its marks, so its centre is a mean and needn't be a level. Weight in a distant band can pull a mark far out, and the centre too.", "Densities of states are of both spins, and are converged to about 5%, except beside narrow peaks and in dips. Those at the Fermi level are averaged over about 0.1 eV, so beside a steep edge they take in its tail.", "The rest of the states lies in shells that aren't named, such as most elements' outer s, or in no orbital, as between the atoms. Most metals' empty p shells aren't projected on, so their neighbours' counts and shares take in part of that weight.", "The remaining notes are on the crystal's structure and ground state.", "r²SCAN puts the magnetic metals Cr, Fe and Co too low in energy beside many of their compounds, so one that has been made can seem unstable, most of all where that element is among its competing phases.", "r²SCAN can give a metal moments that are too large, or that the real one lacks, and can choose the wrong order."], "structure": {"cell": {"a": 3.985, "b": 8.839, "c": 6.865}, "sites": [["Zr", "4c", 0, 0.0713, 0.25], ["Co", "4c", 0, 0.7769, 0.25], ["Zn", "8f", 0, 0.3616, 0.057]], "relaxed_in": "r²SCAN", "starting_structure": "a calculated one from the Alexandria database"}, "values": {"filled_shells": {"Zr 4d": {"electrons_per_atom": 3.5, "centre_eV": -2.13, "lower_mark_eV": -5.7, "upper_mark_eV": -0.3}, "Co 3d": {"electrons_per_atom": 8.0, "centre_eV": -1.73, "lower_mark_eV": -3.1, "upper_mark_eV": -0.6}, "Zn 3d": {"electrons_per_atom": 9.9, "centre_eV": -7.35, "lower_mark_eV": -7.7, "upper_mark_eV": -6.9}}, "states_at_the_fermi_level_per_eV_per_atom": 0.7, "mean_states_per_eV_per_atom_in_ranges_from_the_fermi_level": {"−1.5 to 0 eV": 0.99, "−0.3 to 0 eV": 0.75, "0 to 0.3 eV": 0.58, "0 to 1.5 eV": 0.52}, "shares_at_the_fermi_level_percent": {"Zr 4d": 43, "Co 3d": 30, "Zn 3d": 1, "the rest": 26}, "states_at_the_fermi_level_per_eV_per_atom_of_its_element": {"Zr 4d": 1.2, "Co 3d": 0.84, "Zn 3d": 0.02}}, "ground_state": {"method": "r²SCAN", "program": "our DFT code", "energy_above_hull_meV_per_atom": 107, "magnetic_order": "antiferromagnetic"}, "notes_on_the_results": {"notes": ["Within 1.5 eV of the Fermi level the density of states, per eV and atom and averaged over about 0.1 eV, is highest (1.41) at −1.05 eV. It stays above half of that from −2.78 to −0.03 eV, which reaches beyond those 1.5 eV. Within 1.5 eV of the Fermi level it is lowest (0.26) at +1.25 eV."]}, "run_times": {"this_property": ["Our DFT code, r²SCAN single point with density of states (16 atoms, 180 k-points, 1,360-point k-mesh for the density of states, spin-polarised): 93 s on 16 vCPUs (Intel Xeon)."]}}